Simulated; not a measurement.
{"material": "amorphous SiO₂/largely crystalline HfO₂ with an oxide layer of La, at 10.9×10¹⁴ cations/cm²", "family": "thinner and thicker dipole layers between amorphous silica and largely crystalline hafnia", "design": {"dopant": "La", "codopant": null, "share": 50, "cations": 12}, "added_cations_1e14_per_cm2": {"La": 10.88}, "method": "Learned potentials made this structure. NEP89 quenched the two films, and PET-MAD relaxed them, and then, with every mass set to 25 u, melted the middle of the stack at 5000 K, held it at 3200 K for 4.5 ps, cooled it to 1400 K in 9 ps and then to 100 K, and relaxed it. r²SCAN at 500 eV (PAW, Γ point, dipole correction) then relaxed it for up to 12 steps, towards 0.12 eV/Å. Atoms tagged 0 stayed where the potentials put them, and those tagged 2 moved as one body. The undoped stacks' and crystalline oxides' values were calculated beforehand in the DFT code, with the same PAW files. A threshold shift is the vacuum step of a blank, which is the same stack with a layer of HfO₂, less this stack's. The blank's layer has as many cations as this one. What HSE06 adds to the blank is taken from a blank with eight. No cell was tested for whether bonds still join the silica to the hafnia.", "check_against_measurements": "At this dose the method failed its check. With La, Al and Y, mean shifts from the blank were 0.37 V off, where predicting no shift gives 0.29, though the three came out in the measured order. From the stack with no layer, which wasn't the check's zero, they were 0.20 V off. The measured values were interpolated or scaled from other doses, and the other elements and quantities are unchecked at this one. Measured with La alone, in other stacks: −55 mV for each 10¹⁴/cm² (Suarez-Segovia et al., IEEE Electron Device Letters), and −0.35 V from a cap of unknown dose (Sato et al., VLSI Symposium 2008).", "limits": "There is no silicon channel, gate metal or fixed charge, and the layer was put at the interface by hand. The potentials have no explicit long-range electrostatics. PET-MAD's energies favour large dipoles more than r²SCAN's do, so it probably exaggerates differences between layers. The slab's free faces can set its gap. The melt's height is fixed by an assumed volume for each oxide, which the added thickness mostly repeats.", "note": "This is one small glass. Its step scatters from glass to glass by 0.6 to 1.2 V, depending on the layer, so only the mean of many is a prediction. A state's shares are as the DFT code divides it among the atoms, and another division would give other shares.", "zero_of_the_shifts": "The blank only adds HfO₂ to HfO₂, which should shift nothing, yet its vacuum step lies 0.41 ± 0.05 V from that of the stack with no layer, for an unknown cause. So the zero of these shifts is unsure by about that much, and those from the blank were mostly more negative than the measured ones.", "threshold_shift_of_all_cells_V": {"mean": -0.911, "standard_error": 0.063, "cells": 128, "mean_from_the_stack_with_no_layer": -0.501}, "r2SCAN": {"vacuum_step_hafnia_less_silica_eV": -2.047, "slab_gap_eV": 3.449, "highest_filled_state_shares": {"O": 0.94, "Si": 0.03, "Hf": 0.0, "La": 0.03}, "lowest_empty_state_shares": {"O": 0.43, "Si": 0.0, "Hf": 0.31, "La": 0.26}, "threshold_shift_V": 0.243, "largest_force_left_eV_per_angstrom": 0.085, "dopants": {"La": {"effective_coordination_number": 5.75, "oxygen_bond_angstrom": 2.441, "share_of_its_oxygens_on_Si": 0.48, "share_of_its_oxygens_on_Hf": 0.55}}, "Si_O_Si_bridges": 39, "oxygens_on_one_Si": 18, "O_O_bonds": 0}, "structure_from_the_learned_potentials": {"cell_angstrom": [10.5, 10.5, 31.0], "elements": "O O Si O O O O Si O O O Si O O O Si O Si Si O O O O O O O Si O Si Si O O O Si O O Si O Si O Si O O O O Si O O Si O Si O O O O Si O O Si O O Si Si O O Si Si O Si Si O O O O Hf O O O O O O O O O Hf Hf O Hf Hf O O Hf O Hf O O O Hf O Hf Hf O O O O O O Hf Hf O O O Hf Hf O O Hf O Hf O O Hf O O O Hf O O O O Hf Hf O Hf O O O Hf O O O O Hf Hf La La La O La La La O O La O O O O La La O O O O La O La O O La O O O O", "tags": "100010011000011001001011001001101010111110011001111100111000010011110011221211122212221211122112112121212221221112121211222212211112221121112121111111111111111111111111111111", "positions_angstrom": [[6.379, 8.439, 9.956], [10.329, 9.98, 5.494], [3.38, 1.358, 6.198], [6.757, 5.049, 8.392], [0.598, 9.416, 10.127], [6.169, 8.656, 5.694], [4.841, 9.188, 7.877], [2.521, 0.82, 12.941], [3.675, 4.84, 13.732], [3.032, 5.545, 5.269], [8.821, 7.913, 5.57], [7.364, 7.682, 6.238], [7.902, 3.769, 6.422], [8.818, 7.388, 10.299], [4.95, 1.435, 10.137], [0.332, 0.782, 6.313], [10.494, 8.426, 7.603], [3.877, 2.278, 9.234], [10.331, 9.633, 8.692], [9.469, 2.91, 8.419], [7.58, 2.556, 10.239], [4.723, 3.605, 9.019], [4.732, 6.546, 8.942], [3.837, 8.629, 10.324], [10.488, 4.592, 6.714], [1.016, 7.548, 5.304], [9.174, 2.442, 9.956], [3.54, 8.05, 5.932], [9.413, 3.357, 6.858], [3.62, 8.669, 11.93], [0.114, 7.054, 14.154], [0.295, 0.471, 7.916], [10.252, 3.357, 10.802], [10.304, 8.426, 5.972], [4.844, 8.056, 12.821], [1.853, 0.997, 5.877], [0.085, 10.47, 11.33], [8.227, 6.465, 16.413], [6.367, 1.674, 10.985], [9.639, 0.993, 10.523], [1.318, 3.717, 10.477], [9.912, 2.078, 5.99], [6.963, 6.157, 5.934], [5.758, 5.119, 10.947], [1.131, 4.831, 9.293], [3.625, 4.202, 6.036], [1.872, 6.428, 7.435], [3.695, 10.28, 12.475], [7.887, 8.284, 9.34], [1.35, 0.831, 11.835], [5.451, 5.079, 9.378], [10.028, 9.529, 12.516], [3.558, 1.579, 7.804], [3.666, 2.724, 5.346], [6.933, 0.223, 11.359], [4.954, 8.173, 9.212], [1.869, 0.418, 14.372], [4.324, 0.111, 5.73], [2.386, 6.914, 5.951], [5.187, 4.408, 6.403], [7.48, 7.823, 7.837], [7.474, 6.852, 14.98], [4.714, 9.126, 6.275], [2.556, 3.998, 7.259], [8.049, 5.899, 13.797], [8.308, 1.839, 15.652], [2.504, 3.816, 13.312], [3.12, 2.325, 13.027], [6.7, 4.818, 6.78], [1.29, 4.928, 7.671], [6.043, 2.41, 12.394], [8.731, 9.657, 9.019], [6.402, 5.728, 25.666], [1.152, 8.482, 23.906], [2.728, 8.445, 20.398], [1.144, 5.754, 23.714], [7.219, 0.843, 14.956], [9.318, 4.157, 21.848], [9.396, 9.293, 17.234], [4.656, 8.484, 23.894], [4.654, 0.509, 23.709], [6.402, 0.478, 25.662], [4.831, 9.262, 15.869], [2.9, 5.73, 25.66], [9.905, 9.602, 24.203], [8.15, 1.765, 25.299], [1.215, 2.414, 20.303], [8.151, 7.014, 25.296], [3.107, 3.277, 20.441], [2.856, 9.808, 22.074], [6.979, 7.974, 18.435], [4.652, 1.767, 25.293], [4.651, 3.233, 23.904], [4.791, 0.48, 21.572], [7.687, 8.45, 14.71], [9.902, 8.167, 25.731], [3.376, 7.144, 21.62], [8.367, 2.274, 21.825], [6.4, 8.169, 25.718], [4.656, 5.689, 21.594], [4.652, 7.019, 25.288], [3.194, 2.173, 16.46], [6.4, 2.919, 25.727], [6.492, 4.604, 22.09], [1.148, 3.23, 23.903], [9.899, 5.725, 25.666], [8.158, 8.479, 23.906], [3.991, 3.493, 17.636], [9.897, 4.349, 24.196], [9.898, 2.917, 25.724], [6.019, 3.476, 17.713], [6.408, 1.822, 21.186], [7.979, 5.867, 21.448], [2.898, 4.35, 24.196], [3.217, 1.751, 21.745], [2.905, 8.168, 25.717], [2.273, 6.383, 17.906], [9.905, 0.476, 25.675], [6.674, 2.014, 19.043], [8.498, 2.506, 19.782], [2.899, 2.918, 25.723], [2.905, 9.601, 24.192], [8.157, 0.503, 23.718], [4.653, 5.754, 23.711], [6.168, 6.844, 20.816], [1.15, 1.765, 25.295], [2.906, 0.477, 25.66], [8.333, 5.448, 19.507], [4.555, 9.627, 20.09], [6.327, 9.696, 22.085], [1.26, 1.886, 15.842], [6.402, 4.35, 24.198], [8.148, 3.226, 23.903], [1.149, 7.016, 25.295], [3.891, 5.417, 16.936], [8.507, 7.855, 20.855], [8.149, 5.753, 23.714], [1.369, 0.794, 21.571], [3.062, 4.422, 22.032], [1.253, 7.179, 19.524], [1.147, 0.507, 23.714], [5.924, 6.404, 15.25], [6.408, 9.602, 24.192], [6.736, 8.752, 20.326], [7.047, 9.672, 16.764], [9.501, 7.41, 18.563], [3.734, 7.093, 14.727], [3.626, 7.733, 18.666], [6.099, 4.541, 13.051], [0.012, 7.252, 11.817], [0.079, 9.179, 15.025], [9.819, 0.969, 21.672], [7.96, 1.519, 17.279], [10.389, 4.084, 19.243], [2.324, 4.248, 18.721], [1.294, 0.169, 16.965], [1.366, 3.597, 14.493], [2.138, 7.797, 16.416], [6.169, 5.896, 17.971], [10.074, 0.672, 18.491], [6.968, 0.028, 19.155], [1.301, 10.041, 19.991], [2.259, 8.0, 12.463], [9.798, 1.169, 15.35], [6.271, 10.021, 13.284], [8.27, 3.378, 15.225], [9.926, 5.069, 15.258], [2.434, 2.63, 9.983], [4.594, 4.69, 19.818], [3.381, 9.822, 17.41], [1.799, 4.377, 11.907], [4.391, 2.053, 19.218], [0.326, 5.733, 17.451], [0.222, 2.698, 17.377]]}, "structure_after_r2SCAN": {"cell_angstrom": [10.5, 10.5, 31.0], "elements": "O O Si O O O O Si O O O Si O O O Si O Si Si O O O O O O O Si O Si Si O O O Si O O Si O Si O Si O O O O Si O O Si O Si O O O O Si O O Si O O Si Si O O Si Si O Si Si O O O O Hf O O O O O O O O O Hf Hf O Hf Hf O O Hf O Hf O O O Hf O Hf Hf O O O O O O Hf Hf O O O Hf Hf O O Hf O Hf O O Hf O O O Hf O O O O Hf Hf O Hf O O O Hf O O O O Hf Hf La La La O La La La O O La O O O O La La O O O O La O La O O La O O O O", "tags": "100010011000011001001011001001101010111110011001111100111000010011110011221211122212221211122112112121212221221112121211222212211112221121112121111111111111111111111111111111", "positions_angstrom": [[6.343, 8.408, 9.952], [10.329, 9.98, 5.494], [3.38, 1.358, 6.198], [6.757, 5.049, 8.392], [0.605, 9.415, 10.11], [6.169, 8.656, 5.694], [4.841, 9.188, 7.877], [2.508, 0.816, 12.84], [3.696, 4.798, 13.651], [3.032, 5.545, 5.269], [8.821, 7.913, 5.57], [7.364, 7.682, 6.238], [7.902, 3.769, 6.422], [8.78, 7.38, 10.273], [4.942, 1.406, 10.057], [0.332, 0.782, 6.313], [10.494, 8.426, 7.603], [3.865, 2.286, 9.216], [10.331, 9.633, 8.692], [9.469, 2.91, 8.419], [7.573, 2.634, 10.197], [4.723, 3.605, 9.019], [4.721, 6.52, 8.921], [3.745, 8.618, 10.195], [10.488, 4.592, 6.714], [1.016, 7.548, 5.304], [9.164, 2.464, 9.945], [3.54, 8.05, 5.932], [9.413, 3.357, 6.858], [3.564, 8.69, 11.793], [0.041, 6.968, 13.926], [0.295, 0.471, 7.916], [10.25, 3.358, 10.811], [10.304, 8.426, 5.972], [4.813, 8.054, 12.614], [1.853, 0.997, 5.877], [0.047, 10.479, 11.284], [8.173, 6.493, 16.174], [6.381, 1.659, 10.843], [9.612, 1.002, 10.475], [1.306, 3.713, 10.439], [9.912, 2.078, 5.99], [6.963, 6.157, 5.934], [5.758, 5.083, 10.945], [1.098, 4.846, 9.282], [3.625, 4.202, 6.036], [1.872, 6.428, 7.435], [3.661, 10.292, 12.311], [7.86, 8.297, 9.332], [1.299, 0.855, 11.78], [5.455, 5.068, 9.381], [9.966, 9.518, 12.433], [3.558, 1.579, 7.804], [3.666, 2.724, 5.346], [7.028, 0.212, 11.048], [4.933, 8.144, 9.173], [1.87, 0.378, 14.269], [4.324, 0.111, 5.73], [2.386, 6.914, 5.951], [5.187, 4.408, 6.403], [7.48, 7.823, 7.837], [7.406, 6.891, 14.758], [4.714, 9.126, 6.275], [2.556, 3.998, 7.259], [7.947, 5.923, 13.582], [8.158, 1.875, 15.266], [2.508, 3.82, 13.204], [3.101, 2.323, 12.928], [6.7, 4.818, 6.78], [1.29, 4.928, 7.671], [6.033, 2.235, 12.31], [8.731, 9.649, 9.01], [6.217, 5.868, 25.247], [0.967, 8.622, 23.487], [2.55, 8.532, 20.011], [0.958, 5.894, 23.295], [7.118, 0.811, 14.621], [9.16, 4.293, 21.473], [9.204, 9.387, 16.946], [4.47, 8.624, 23.475], [4.469, 0.649, 23.29], [6.217, 0.618, 25.243], [4.685, 9.259, 15.55], [2.714, 5.87, 25.241], [9.719, 9.742, 23.784], [7.965, 1.905, 24.88], [1.055, 2.478, 19.894], [7.966, 7.154, 24.877], [2.938, 3.367, 20.064], [2.698, 9.926, 21.666], [6.818, 8.078, 18.084], [4.467, 1.907, 24.874], [4.465, 3.373, 23.484], [4.611, 0.623, 21.132], [7.659, 8.473, 14.474], [9.716, 8.307, 25.312], [3.207, 7.271, 21.26], [8.19, 2.397, 21.431], [6.214, 8.309, 25.299], [4.469, 5.81, 21.181], [4.466, 7.159, 24.868], [3.039, 2.17, 16.244], [6.214, 3.059, 25.308], [6.299, 4.734, 21.686], [0.962, 3.37, 23.484], [9.714, 5.865, 25.247], [7.972, 8.619, 23.486], [3.835, 3.596, 17.284], [9.712, 4.489, 23.777], [9.713, 3.057, 25.304], [5.847, 3.559, 17.312], [6.26, 1.951, 20.818], [7.787, 6.004, 21.057], [2.713, 4.49, 23.777], [3.023, 1.866, 21.386], [2.72, 8.309, 25.298], [2.11, 6.475, 17.558], [9.72, 0.617, 25.256], [6.527, 2.131, 18.653], [8.331, 2.652, 19.403], [2.714, 3.058, 25.304], [2.72, 9.742, 23.773], [7.972, 0.643, 23.299], [4.468, 5.894, 23.291], [5.978, 6.965, 20.423], [0.965, 1.906, 24.876], [2.721, 0.618, 25.241], [8.151, 5.554, 19.147], [4.389, 9.744, 19.678], [6.132, 9.839, 21.684], [1.085, 1.928, 15.598], [6.216, 4.49, 23.778], [7.963, 3.366, 23.484], [0.963, 7.156, 24.876], [3.705, 5.505, 16.583], [8.316, 7.974, 20.502], [7.964, 5.893, 23.295], [1.193, 0.885, 21.168], [2.88, 4.545, 21.625], [1.093, 7.227, 19.206], [0.962, 0.647, 23.295], [5.864, 6.476, 15.1], [6.223, 9.742, 23.773], [6.545, 8.876, 19.941], [6.87, 9.76, 16.431], [9.346, 7.512, 18.231], [3.655, 7.132, 14.479], [3.462, 7.814, 18.315], [6.131, 4.366, 13.032], [0.055, 7.188, 11.643], [-0.031, 9.152, 14.815], [9.636, 1.074, 21.244], [7.788, 1.632, 16.902], [10.244, 4.212, 18.912], [2.162, 4.34, 18.365], [1.058, 0.259, 16.754], [1.309, 3.636, 14.319], [1.959, 7.913, 16.093], [6.007, 6.001, 17.649], [9.843, 0.772, 18.231], [6.865, 0.145, 18.812], [1.078, 10.088, 19.645], [2.23, 8.031, 12.394], [9.677, 1.28, 14.978], [6.317, 9.94, 12.915], [8.015, 3.392, 14.77], [9.795, 5.032, 14.994], [2.408, 2.626, 9.942], [4.429, 4.789, 19.413], [3.19, 9.94, 16.993], [1.822, 4.428, 11.82], [4.282, 2.15, 18.919], [0.188, 5.816, 17.114], [-0.0, 2.827, 17.031]]}, "run_times": ["melt and quench of 2 cells with the learned potential PET-MAD, 64 runs (174 atoms): 2,395 to 6,739 s each on 4 vCPUs (AMD EPYC, Intel Xeon).", "r²SCAN relaxation, 128 runs (174 atoms): 139 to 1,175 s each on 16 vCPUs (AMD EPYC, Intel Xeon).", "HSE06 single point, 4 runs (174 atoms): 492 to 1,382 s each on 16 vCPUs (AMD EPYC, Intel Xeon)."]}